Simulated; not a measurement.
{"material": "amorphous SiO₂/largely crystalline HfO₂ with an oxide layer of 75% In and 25% Sr", "family": "dipole layers between amorphous silica and largely crystalline hafnia", "design": {"dopant": "In", "codopant": "Sr", "share": 25}, "added_cations_1e14_per_cm2": {"In": 5.44, "Sr": 1.81}, "method": "Learned potentials made this structure. NEP89 quenched the two films, and PET-MAD relaxed them, and then, with every mass set to 25 u, melted the middle of the stack at 5000 K, held it at 3200 K for 4.5 ps, cooled it to 1400 K in 9 ps and then to 100 K, and relaxed it. r²SCAN at 500 eV (PAW, Γ point, dipole correction) then relaxed it for up to 12 steps, towards 0.12 eV/Å. Atoms tagged 0 stayed where the potentials put them, and those tagged 2 moved as one body. The undoped stacks' and crystalline oxides' values were calculated beforehand in the DFT code, with the same PAW files. A threshold shift is the vacuum step of a blank, which is the same stack with a layer of HfO₂, less this stack's.", "check_against_measurements": "This method missed its check: for six elements, differences between mean shifts were 0.32 V off, where 0.25 was allowed and predicting no change gives 0.44. That supports a large change's direction, and not its size. The other quantities are unchecked. No measured shift was compared for In. Measured with Sr alone, in other stacks: the most negative of five caps of unknown dose (Kirsch et al., Applied Physics Letters, 2008), whose shifts were 0.25 to 0.6 V in size (Sivasubramani et al., VLSI Symposium 2007).", "limits": "There is no silicon channel, gate metal or fixed charge, and the layer was put at the interface by hand. The potentials have no explicit long-range electrostatics. PET-MAD's energies favour large dipoles more than r²SCAN's do, so it probably exaggerates differences between layers. The slab's free faces can set its gap. The melt's height is fixed by an assumed volume for each oxide, which the added thickness mostly repeats.", "note": "This is one small glass. Its step scatters from glass to glass by 0.6 to 1.2 V, depending on the layer, so only the mean of many is a prediction. A state's shares are as the DFT code divides it among the atoms, and another division would give other shares.", "zero_of_the_shifts": "The blank only adds HfO₂ to HfO₂, which should shift nothing, yet its vacuum step lies 0.26 ± 0.05 V from that of the stack with no layer, for an unknown cause. So the zero of these shifts is unsure by about that much, and those from the blank were mostly more negative than the measured ones.", "threshold_shift_of_all_cells_V": {"mean": -0.549, "standard_error": 0.076, "cells": 127, "mean_from_the_stack_with_no_layer": -0.278}, "r2SCAN": {"vacuum_step_hafnia_less_silica_eV": -1.561, "slab_gap_eV": 2.907, "highest_filled_state_shares": {"Si": 0.0, "O": 0.95, "Hf": 0.02, "In": 0.02, "Sr": 0.0}, "lowest_empty_state_shares": {"Si": 0.04, "O": 0.52, "Hf": 0.03, "In": 0.4, "Sr": 0.02}, "threshold_shift_V": -0.521, "largest_force_left_eV_per_angstrom": 0.104, "dopants": {"In": {"effective_coordination_number": 4.46, "oxygen_bond_angstrom": 2.099, "share_of_its_oxygens_on_Si": 0.52, "share_of_its_oxygens_on_Hf": 0.48}, "Sr": {"effective_coordination_number": 4.94, "oxygen_bond_angstrom": 2.543, "share_of_its_oxygens_on_Si": 0.22, "share_of_its_oxygens_on_Hf": 0.78}}, "Si_O_Si_bridges": 41, "oxygens_on_one_Si": 14, "O_O_bonds": 0}, "structure_from_the_learned_potentials": {"cell_angstrom": [10.5, 10.5, 29.0], "elements": "Si Si Si O O Si O Si O O O O O Si O Si O Si O O O Si O O Si O O O O O Si Si Si O Si Si O Si O O O O Si O Si O O O O O Si Si O O O Si Si O O O Si O O Si O O O O O O O O Hf O O O Hf O O O O O O O O O O O Hf Hf O O O O Hf O Hf Hf Hf Hf Hf O O O O Hf O Hf O Hf Hf O O O O Hf O O Hf O Hf Hf Hf O O Hf Hf O Hf Hf O O O O Hf O O O O O O O O O O In In O In Sr O Sr O In In O O O O In O O O", "tags": "1000001001111010101000100000111111001100000110100011111111101111011010001222122122122221111112211121212112121222112111222112211122122121112212211111111111111111111", "positions_angstrom": [[4.68, 5.962, 11.968], [4.351, 6.326, 8.867], [2.448, 8.462, 8.018], [2.838, 4.144, 6.178], [7.627, 9.33, 5.32], [5.653, 1.527, 7.768], [5.152, 0.779, 9.076], [7.677, 0.293, 6.015], [6.146, 0.677, 6.448], [8.913, 1.922, 16.021], [8.649, 7.493, 12.437], [4.05, 6.185, 10.463], [3.672, 6.752, 13.004], [7.079, 5.138, 6.121], [7.596, 10.102, 11.165], [1.261, 4.443, 6.428], [1.508, 3.747, 10.506], [0.442, 7.311, 6.369], [4.988, 9.568, 10.933], [1.574, 8.473, 6.635], [0.241, 3.421, 5.627], [9.214, 2.897, 5.943], [8.071, 4.948, 12.071], [8.537, 1.519, 5.284], [8.112, 7.9, 5.95], [5.745, 7.101, 8.709], [7.882, 7.853, 7.571], [10.353, 6.924, 7.82], [9.48, 3.874, 10.025], [10.268, 10.214, 11.816], [0.066, 7.545, 9.326], [9.149, 10.102, 10.604], [7.704, 6.483, 11.652], [0.253, 6.11, 10.08], [7.291, 6.694, 8.56], [4.309, 4.074, 6.857], [6.548, 9.498, 13.417], [6.168, 10.157, 11.955], [3.362, 9.729, 8.366], [4.557, 2.524, 7.169], [8.149, 4.062, 5.559], [8.451, 0.153, 7.433], [8.473, 1.536, 8.301], [9.513, 8.693, 9.839], [4.05, 10.337, 9.75], [7.405, 5.312, 7.712], [1.465, 8.354, 9.302], [3.285, 7.091, 7.933], [7.002, 2.208, 8.371], [9.685, 7.836, 5.516], [2.021, 6.786, 13.136], [8.956, 3.651, 11.567], [7.914, 6.563, 10.03], [4.921, 4.4, 12.354], [7.927, 2.456, 11.867], [7.717, 3.033, 16.032], [0.771, 9.579, 12.959], [9.179, 0.944, 9.67], [6.519, 2.656, 15.012], [4.376, 4.826, 8.291], [1.338, 3.91, 12.122], [6.137, 6.717, 12.03], [2.011, 0.01, 13.535], [0.422, 4.551, 9.57], [0.984, 4.418, 8.048], [2.865, 0.59, 10.509], [1.413, 8.165, 12.464], [9.368, 2.627, 7.541], [5.283, 6.118, 17.972], [7.318, 6.586, 5.386], [1.026, 5.926, 5.79], [5.529, 4.662, 5.931], [1.154, 10.102, 19.538], [3.759, 6.438, 21.893], [6.246, 1.192, 23.652], [3.759, 9.938, 21.895], [6.37, 2.906, 19.56], [6.288, 6.439, 21.696], [1.041, 6.434, 21.717], [0.48, 0.411, 17.728], [6.245, 4.69, 23.65], [3.447, 1.184, 23.713], [10.296, 1.212, 20.015], [8.686, 8.186, 23.716], [1.001, 4.685, 23.673], [6.246, 8.195, 23.646], [9.016, 2.931, 21.901], [7.632, 4.6, 19.812], [6.665, 9.944, 19.49], [4.284, 8.189, 17.89], [5.17, 8.143, 19.884], [10.496, 6.098, 17.958], [5.106, 4.684, 20.082], [6.288, 9.945, 21.692], [2.298, 6.435, 23.296], [0.428, 8.405, 17.006], [1.143, 6.34, 19.631], [9.05, 4.653, 18.39], [10.133, 1.183, 22.196], [9.144, 1.299, 18.037], [7.539, 9.936, 23.28], [2.758, 6.865, 18.554], [1.043, 9.936, 21.715], [2.369, 1.233, 19.928], [2.323, 4.648, 19.807], [2.298, 2.934, 23.296], [2.882, 9.653, 18.656], [10.13, 4.683, 22.198], [7.716, 8.185, 19.618], [7.539, 6.436, 23.283], [2.298, 9.936, 23.297], [9.015, 9.934, 21.899], [3.085, 8.526, 16.202], [5.134, 1.167, 20.037], [6.29, 2.934, 21.693], [1.195, 2.899, 19.596], [3.072, 0.904, 16.317], [0.178, 8.226, 19.887], [7.538, 2.932, 23.282], [3.446, 8.185, 23.712], [4.877, 4.688, 22.177], [3.743, 4.617, 18.333], [6.522, 6.427, 19.618], [1.043, 2.93, 21.714], [3.761, 2.937, 21.897], [9.118, 8.078, 17.785], [3.736, 1.13, 18.369], [8.368, 7.77, 15.889], [4.876, 8.189, 22.174], [4.878, 1.188, 22.176], [5.33, 10.112, 17.919], [1.002, 8.187, 23.673], [8.685, 4.682, 23.714], [2.827, 4.998, 16.589], [10.132, 8.186, 22.198], [10.328, 3.096, 18.036], [2.531, 2.847, 18.07], [7.624, 3.015, 17.756], [1.002, 1.187, 23.673], [8.688, 1.182, 23.715], [10.295, 3.516, 12.505], [9.016, 6.435, 21.904], [3.445, 4.687, 23.711], [8.315, 9.934, 17.892], [10.3, 4.694, 20.081], [8.447, 8.677, 14.05], [6.309, 3.031, 12.95], [5.618, 7.992, 16.295], [1.514, 9.945, 16.061], [5.01, 10.086, 15.284], [1.348, 6.619, 14.56], [1.685, 3.015, 15.808], [4.977, 2.922, 18.102], [3.155, 1.278, 12.341], [6.782, 6.355, 16.233], [2.296, 2.98, 13.057], [7.654, 1.248, 19.558], [8.038, 4.654, 15.951], [5.34, 1.087, 12.51], [1.77, 6.806, 16.487], [10.37, 9.488, 14.337], [7.933, 6.359, 18.031], [1.581, 5.464, 12.343]]}, "structure_after_r2SCAN": {"cell_angstrom": [10.5, 10.5, 29.0], "elements": "Si Si Si O O Si O Si O O O O O Si O Si O Si O O O Si O O Si O O O O O Si Si Si O Si Si O Si O O O O Si O Si O O O O O Si Si O O O Si Si O O O Si O O Si O O O O O O O O Hf O O O Hf O O O O O O O O O O O Hf Hf O O O O Hf O Hf Hf Hf Hf Hf O O O O Hf O Hf O Hf Hf O O O O Hf O O Hf O Hf Hf Hf O O Hf Hf O Hf Hf O O O O Hf O O O O O O O O O O In In O In Sr O Sr O In In O O O O In O O O", "tags": "1000001001111010101000100000111111001100000110100011111111101111011010001222122122122221111112211121212112121222112111222112211122122121112212211111111111111111111", "positions_angstrom": [[4.582, 6.095, 11.954], [4.351, 6.326, 8.867], [2.448, 8.462, 8.018], [2.838, 4.144, 6.178], [7.627, 9.33, 5.32], [5.653, 1.527, 7.768], [5.154, 0.789, 9.077], [7.677, 0.293, 6.015], [6.146, 0.677, 6.448], [8.568, 1.963, 15.643], [8.588, 7.563, 12.372], [3.984, 6.266, 10.441], [3.593, 6.952, 12.969], [7.079, 5.138, 6.121], [7.507, 10.12, 10.984], [1.261, 4.443, 6.428], [1.427, 3.719, 10.482], [0.442, 7.311, 6.369], [4.885, 9.567, 10.888], [1.574, 8.473, 6.635], [0.241, 3.421, 5.627], [9.214, 2.897, 5.943], [7.941, 4.995, 12.057], [8.537, 1.519, 5.284], [8.112, 7.9, 5.95], [5.745, 7.101, 8.709], [7.882, 7.853, 7.571], [10.353, 6.924, 7.82], [9.415, 3.932, 10.005], [10.163, 10.276, 11.728], [0.061, 7.552, 9.319], [9.087, 10.112, 10.509], [7.629, 6.543, 11.631], [0.236, 6.118, 10.077], [7.291, 6.694, 8.56], [4.309, 4.074, 6.857], [6.486, 9.644, 13.279], [6.099, 10.241, 11.804], [3.362, 9.729, 8.366], [4.557, 2.524, 7.169], [8.149, 4.062, 5.559], [8.451, 0.153, 7.433], [8.473, 1.536, 8.301], [9.487, 8.699, 9.782], [4.005, 10.378, 9.713], [7.405, 5.312, 7.712], [1.458, 8.359, 9.294], [3.285, 7.091, 7.933], [7.002, 2.208, 8.371], [9.685, 7.836, 5.516], [1.927, 6.901, 12.981], [8.896, 3.745, 11.551], [7.901, 6.568, 10.024], [4.779, 4.535, 12.345], [7.916, 2.509, 11.83], [7.394, 3.093, 15.699], [0.735, 9.63, 12.772], [9.199, 0.984, 9.645], [6.143, 2.764, 14.752], [4.376, 4.826, 8.291], [1.29, 3.989, 12.08], [6.065, 6.803, 12.014], [1.994, 0.036, 13.29], [0.374, 4.563, 9.544], [0.984, 4.418, 8.048], [2.804, 0.691, 10.37], [1.341, 8.231, 12.207], [9.368, 2.627, 7.541], [4.885, 6.122, 17.554], [7.318, 6.586, 5.386], [1.026, 5.926, 5.79], [5.529, 4.662, 5.931], [0.718, 10.063, 19.077], [3.31, 6.446, 21.489], [5.797, 1.199, 23.248], [3.31, 9.945, 21.49], [5.959, 2.927, 19.17], [5.839, 6.446, 21.291], [0.592, 6.442, 21.312], [0.153, 0.59, 17.314], [5.796, 4.697, 23.245], [2.997, 1.192, 23.309], [9.861, 1.201, 19.599], [8.237, 8.193, 23.311], [0.551, 4.692, 23.268], [5.797, 8.202, 23.241], [8.566, 2.939, 21.496], [7.204, 4.607, 19.433], [6.257, 9.98, 19.121], [3.921, 8.177, 17.507], [4.747, 8.137, 19.498], [10.1, 6.127, 17.57], [4.67, 4.712, 19.679], [5.839, 9.952, 21.287], [1.848, 6.443, 22.892], [0.157, 8.553, 17.019], [0.752, 6.327, 19.264], [8.643, 4.68, 18.018], [9.684, 1.19, 21.791], [8.754, 1.335, 17.672], [7.09, 9.944, 22.876], [2.382, 6.866, 18.224], [0.593, 9.944, 21.31], [1.925, 1.192, 19.536], [1.894, 4.638, 19.412], [1.848, 2.941, 22.891], [2.493, 9.647, 18.279], [9.681, 4.69, 21.794], [7.287, 8.212, 19.267], [7.089, 6.443, 22.878], [1.848, 9.943, 22.892], [8.566, 9.941, 21.494], [2.725, 8.484, 15.855], [4.722, 1.177, 19.647], [5.841, 2.942, 21.288], [0.79, 2.873, 19.206], [2.768, 0.897, 16.0], [-0.329, 8.202, 19.558], [7.089, 2.94, 22.877], [2.997, 8.193, 23.308], [4.428, 4.695, 21.772], [3.329, 4.619, 17.934], [6.08, 6.421, 19.23], [0.594, 2.937, 21.309], [3.312, 2.944, 21.492], [8.758, 8.102, 17.618], [3.345, 1.124, 18.007], [8.168, 7.82, 15.66], [4.427, 8.197, 21.77], [4.429, 1.195, 21.771], [4.952, 10.106, 17.545], [0.553, 8.194, 23.268], [8.235, 4.69, 23.309], [2.324, 4.999, 16.251], [9.682, 8.193, 21.794], [9.942, 3.15, 17.654], [2.16, 2.838, 17.72], [7.26, 3.038, 17.394], [0.553, 1.194, 23.268], [8.239, 1.189, 23.31], [10.229, 3.731, 12.51], [8.567, 6.442, 21.499], [2.996, 4.694, 23.306], [7.986, 9.967, 17.573], [9.874, 4.725, 19.692], [8.35, 8.829, 13.911], [6.192, 3.118, 12.716], [5.318, 8.03, 15.945], [1.221, 9.96, 15.826], [4.595, 10.019, 14.879], [0.999, 6.794, 14.263], [1.221, 2.943, 15.512], [4.597, 2.941, 17.704], [3.078, 1.414, 12.177], [6.519, 6.429, 15.84], [2.166, 3.001, 13.021], [7.234, 1.285, 19.175], [7.774, 4.704, 15.629], [5.272, 1.182, 12.261], [1.305, 6.831, 16.218], [10.33, 9.559, 14.164], [7.541, 6.387, 17.708], [1.723, 5.504, 12.215]]}, "run_times": ["melt and quench of 2 cells with the learned potential PET-MAD, 64 runs (163 atoms): 2,027 to 4,912 s each on 4 vCPUs (AMD EPYC, Intel Xeon).", "r²SCAN relaxation, 127 runs (163 atoms): 136 to 1,043 s each on 16 vCPUs (AMD EPYC, Intel Xeon).", "HSE06 single point, 4 runs (163 atoms): 420 to 833 s each on 16 vCPUs (AMD EPYC, Intel Xeon)."]}